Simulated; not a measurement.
{"reaction": "Mn(MeCp)(CO)3 + HF → MnF(CO)3 + MeCpH", "what": "Exchange of MeCp in tricarbonyl(methylcyclopentadienyl)manganese with HF, in the gas", "ligands": {"MeCp": "methylcyclopentadienyl", "CO": "carbonyl"}, "about": "Each species is calculated as one uncharged molecule in vacuum, in its lowest form found, whatever its form in a real solid, liquid or vapour. Molecules are chosen to fill series, and some have never been made.", "series": ["Exchange of MeCp in Mn(MeCp)(CO)3 with a co-reactant, in the gas"], "method": {"program": "The DFT code, in Gaussian basis sets, with all electrons and scalar relativity (X2C).", "structures": "Shapes, conformers and spins were searched with the learned potential OrbMol-v2. The lowest few of each spin were then relaxed in PBE0-D3(BJ), which also gave the harmonic vibrations. That used x2c-TZVPPall on C and H, and the energies' basis on other atoms.", "energies": "Single points on those structures, each with a search for lower electronic states, in x2c-TZVPPall (quadruple zeta from K on) with added diffuse functions, and with no counterpoise correction. Open shells are unrestricted, and so is a singlet where that lowers it. Each species has the spin that is lowest in ωB97M-V, which is the main method. ωB97M(2) is a double hybrid. Its second-order term can fail badly for a partly filled d shell, above all in the first row.", "CCSD(T)": "On restricted Hartree–Fock orbitals, in x2c-TZVPPall, plus MP2's change on going to x2c-QZVPPall with added diffuse functions. Hf to Hg instead have cc-pwCVTZ-PP and cc-pwCVQZ-PP, with core potentials. The valence is correlated, with any shells just under it, and the rest is frozen. It isn't extrapolated to a complete basis.", "thermal_terms": "An ideal gas at 1 bar, of rigid rotors with PBE0-D3(BJ)'s unscaled harmonic vibrations. The entropy of modes under about 100 cm⁻¹ is damped by Grimme's formula. Only one conformer counts, so entropies and free energies of floppy molecules are rough. All the methods share these terms, and the spin–orbit shift.", "charges_and_bond_orders": "Intrinsic charges and spin populations come from the DFT code's own form of intrinsic atomic orbitals, and bond orders are Wiberg–Mayer indices in similar orbitals.", "spin_orbit_coupling": "Only degenerate radicals' first-order lowering is counted, from their PBE0 orbitals, or for a free atom from the DFT code's built-in PBE atom."}, "check_against_measurements": "This reaction counts as unchecked, as the check had too few cases like it. On 30 measured exchange enthalpies (nearly all the mean, per ligand, of replacing all of a centre's halides, methyls or hydrides with HF or water), ωB97M-V is off by a mean of 5 kJ/mol (11%), and passes the marks that were set beforehand.", "check_of_the_search": "Of 139 random reactions that were searched again, with 2.5 times the effort and other random starts, 0 of 263 species and 2 of 32 saddles came out over 4 kJ/mol lower. The largest fall in a barrier was 41 kJ/mol (13%). The reaction enthalpies moved by a mean of 0.1 kJ/mol (0.04%). That leaves out 1 whose repeat hadn't ended.", "doubts": ["Some of these results are doubtful; see the notes after them."], "products_less_reactants": {"enthalpy_at_298_K_kJ_per_mol": {"ωB97M-V": 178.9, "PBE0-D3(BJ)": 183.6, "r²SCAN-D4": 177.9, "ωB97M(2)": 266.5, "CCSD(T)": 213.9}, "agreement": "The 5 values agree on its sign. They span 89 kJ/mol, or 50% of ωB97M-V's.", "its_parts_kJ_per_mol": {"ωB97M-V electronic energy": 182.3, "spin–orbit shift": 0.0, "PBE0-D3(BJ) zero-point energy": -2.2, "heating to 298 K": -1.3}, "PBE0-D3(BJ)_entropy_at_298_K_J_per_mol_K": 57, "ωB97M-V_Gibbs_energy_at_1_bar_kJ_per_mol": {"298 K": 162, "500 K": 151, "700 K": 140}, "D3(BJ)_dispersion's_part_of_PBE0's_value_kJ_per_mol": 14.2}, "barrier": {"path": "One step, in the reactant's spin, in which one molecule of the co-reactant binds to the centre, and passes a hydrogen to the leaving ligand's donor atom. No other mechanism was searched, and one may be faster. Any complex of the two reactants isn't calculated here. Where a Lewis acid meets a base such as NH3 or H2O, the barrier from their complex can be higher by 100 kJ/mol or more.", "search": "It's the lowest found in 16 tries with the learned potential OrbMol-v2, refined in PBE0-D3(BJ). Only the potential's own saddle, which lies close by, was followed downhill to both sides.", "check_against_measurements": "This kind of step is unchecked, as the check had no such case. A check on 9 measured activation energies (of β-hydride elimination from alkyls of B, Al and Ga, and of the decay of SiH4, Si2H6 and GeH4) missed its marks, as only 5 gave a saddle in PBE0. With ωB97M-V added for such saddles, 9 of the same cases give one, and ωB97M-V is off by a mean of 10 kJ/mol (6.3%), and most on Si2H6, whose saddle lies under its products. Its changes between like molecules are 83% off, and too few are clear for a verdict.", "notes": ["In enthalpy the saddle lies below the separate products, so parting those takes more than this barrier."], "from_the_separate_reactants_to_the_saddle_without_tunnelling": {"enthalpy_at_298_K_kJ_per_mol": {"ωB97M-V": 155.5, "PBE0-D3(BJ)": 150.6, "r²SCAN-D4": 136.7, "ωB97M(2)": 214.4, "CCSD(T)": 185.4}, "agreement": "The 5 values agree on its sign. They span 78 kJ/mol, or 50% of ωB97M-V's.", "its_parts_kJ_per_mol": {"ωB97M-V electronic energy": 166.3, "spin–orbit shift": 0.0, "PBE0-D3(BJ) zero-point energy": -7.7, "heating to 298 K": -3.1}, "PBE0-D3(BJ)_entropy_at_298_K_J_per_mol_K": -130, "ωB97M-V_Gibbs_energy_at_1_bar_kJ_per_mol": {"298 K": 194, "500 K": 223, "700 K": 251}, "D3(BJ)_dispersion's_part_of_PBE0's_value_kJ_per_mol": -10.5}, "saddle_in_PBE0-D3(BJ)": {"imaginary_wavenumber_cm⁻¹": 780, "breaking": [{"bond": "F–H", "length_Å": 1.231, "order": 0.31}, {"bond": "Mn–C", "length_Å": 3.031, "order": 0.02}], "forming": [{"bond": "C–H", "length_Å": 1.292, "order": 0.47}, {"bond": "Mn–F", "length_Å": 1.996, "order": 0.24}], "moving_hydrogen's_intrinsic_charge_e": 0.34, "centre's_intrinsic_charge_e": 0.66, "atoms_Å": "Mn 0.000 0.000 0.000; C 2.878 -0.722 -0.619; C 2.046 -0.778 -1.802; C 1.949 -1.944 -2.713; C 1.320 0.401 -1.884; C 1.735 1.271 -0.806; C 2.672 0.594 -0.053; H 3.810 -1.268 -0.526; H 2.908 -2.121 -3.209; H 1.189 -1.793 -3.479; H 1.705 -2.851 -2.156; H 0.661 0.668 -2.698; H 1.457 2.306 -0.682; H 3.163 0.975 0.831; C -1.388 -1.064 -0.344; O -2.273 -1.743 -0.580; C -0.945 1.395 -0.561; O -1.570 2.286 -0.915; C -0.580 0.283 1.663; O -0.948 0.474 2.725; F 0.976 -1.605 0.676; H 2.057 -1.372 0.137"}}, "rates": {"method": "Transition-state theory for this one path, with no tunnelling or recrossing, for a free precursor molecule in 100 Pa of the co-reactant. It's capped where the step or its reverse would outrun the collisions of hard spheres 5 Å across. Where the two bind by over about 90 kJ/mol, most of the precursor can be held as their complex, and reacts more slowly than this. It's the forward rate alone, in the high-pressure limit, so a small molecule at a reactor's pressure can be far slower, and a surface far faster. The rates aren't checked against measurements, and an error of 10 kJ/mol changes one 8-fold at 300 °C. The methods share their entropies, whose error can be tenfold too, and isn't in the spread.", "200 °C": {"log10_of_the_rate_per_s": {"ωB97M-V": -14.2, "PBE0-D3(BJ)": -13.6, "r²SCAN-D4": -12.1, "ωB97M(2)": -20.7, "CCSD(T)": -17.5}, "spread_across_methods_in_powers_of_ten": 8.6, "in_ωB97M-V": {"set_by": "the saddle", "ΔH_kJ_per_mol": 155, "log10_of_the_prefactor_of_exp(−ΔH/RT)_per_s": 3.0}}, "300 °C": {"log10_of_the_rate_per_s": {"ωB97M-V": -11.2, "PBE0-D3(BJ)": -10.7, "r²SCAN-D4": -9.4, "ωB97M(2)": -16.5, "CCSD(T)": -13.9}, "spread_across_methods_in_powers_of_ten": 7.1, "in_ωB97M-V": {"set_by": "the saddle", "ΔH_kJ_per_mol": 155, "log10_of_the_prefactor_of_exp(−ΔH/RT)_per_s": 3.0}}, "400 °C": {"log10_of_the_rate_per_s": {"ωB97M-V": -9.0, "PBE0-D3(BJ)": -8.7, "r²SCAN-D4": -7.6, "ωB97M(2)": -13.6, "CCSD(T)": -11.4}, "spread_across_methods_in_powers_of_ten": 6.0, "in_ωB97M-V": {"set_by": "the saddle", "ΔH_kJ_per_mol": 156, "log10_of_the_prefactor_of_exp(−ΔH/RT)_per_s": 3.1}}}, "species": [{"species": "Mn(MeCp)(CO)3", "name": "tricarbonyl(methylcyclopentadienyl)manganese", "formula": "C9H7MnO3", "spin": "singlet", "spins_tried": ["singlet", "triplet", "quintet"], "starts_relaxed": {"by the learned potential": 36, "by DFT, until clearly higher": 5}, "in_PBE0-D3(BJ)": {"bonds_to_the_centre": [{"ligand": "MeCp", "count": 1, "binds": "by 5 of its 5 possible donor atoms", "distances_Å": {"Mn–C": [2.124, 2.125, 2.13, 2.132, 2.151]}, "sum_of_those_bonds'_orders": 1.24, "ligand's_intrinsic_charge_e": -0.24}, {"ligand": "CO", "count": 3, "distances_Å": {"Mn–C": 1.776}, "bond_order": 1.0, "relaxed_force_constant_N_per_m": 333, "ligand's_intrinsic_charge_e": -0.11}], "angles_degrees": {"C–Mn–C": [92, 93], "C–Mn–MeCp": [123, 124]}, "centre's_charge_e": {"intrinsic": 0.56, "Bader": 0.94}, "dipole_moment_D": 3.77, "highest_filled_level_eV": -6.8, "orbital_gap_eV": 6.32, "zero_point_energy_kJ_per_mol": 368.0, "entropy_at_298_K_J_per_mol_K": 459, "strongest_harmonic_infrared_bands_[cm⁻¹,km/mol]": [[572, 46], [678, 149], [713, 107], [2060, 1980], [2126, 819]], "atoms_Å": "Mn 0.000 0.000 0.000; C 2.007 -0.709 -0.084; C 1.412 -0.894 -1.355; C 1.289 -2.184 -2.090; C 1.019 0.386 -1.832; C 1.392 1.354 -0.861; C 2.000 0.683 0.219; H 2.407 -1.493 0.540; H 2.172 -2.341 -2.714; H 0.415 -2.191 -2.741; H 1.210 -3.026 -1.403; H 0.536 0.583 -2.776; H 1.223 2.418 -0.930; H 2.384 1.140 1.117; C -1.162 -1.287 -0.382; O -1.888 -2.129 -0.656; C -1.268 1.243 -0.055; O -2.065 2.063 -0.112; C -0.198 -0.240 1.749; O -0.286 -0.398 2.879"}}, {"species": "HF", "name": "hydrogen fluoride", "formula": "HF", "smiles": "F", "spin": "singlet"}, {"species": "MnF(CO)3", "name": "tricarbonylfluoromanganese", "formula": "C3FMnO3", "spin": "singlet", "spins_tried": ["singlet", "triplet", "quintet"], "starts_relaxed": {"by the learned potential": 54, "by DFT, until clearly higher": 16}, "in_PBE0-D3(BJ)": {"bonds_to_the_centre": [{"ligand": "F", "count": 1, "distances_Å": {"Mn–F": 1.739}, "bond_order": 0.54, "relaxed_force_constant_N_per_m": 404, "ligand's_intrinsic_charge_e": -0.6}, {"ligand": "CO", "count": 3, "distances_Å": {"Mn–C": 1.775}, "bond_order": 1.04, "relaxed_force_constant_N_per_m": 306, "ligand's_intrinsic_charge_e": -0.06}], "angles_degrees": {"C–Mn–C": [88], "C–Mn–F": [126, 127]}, "centre's_charge_e": {"intrinsic": 0.77, "Bader": 1.21}, "dipole_moment_D": 1.05, "highest_filled_level_eV": -7.87, "orbital_gap_eV": 5.04, "zero_point_energy_kJ_per_mol": 73.9, "entropy_at_298_K_J_per_mol_K": 377, "strongest_harmonic_infrared_bands_[cm⁻¹,km/mol]": [[529, 39], [647, 108], [670, 34], [2089, 2092], [2166, 285]], "atoms_Å": "Mn 0.000 0.000 0.000; F 1.451 -0.637 -0.715; C -1.353 0.764 -0.858; O -2.207 1.250 -1.436; C -1.191 -0.904 0.958; O -1.938 -1.510 1.569; C -0.101 1.301 1.204; O -0.133 2.139 1.976"}}, {"species": "MeCpH", "name": "1-methylcyclopentadiene", "formula": "C6H8", "smiles": "CC1=CC=CC1", "spin": "singlet"}], "notes_on_the_results": {"doubts": ["ωB97M-V's reaction energy is 35 kJ/mol below CCSD(T)'s 217 (both electronic), so the main value is unsure.", "The reaction energy by ωB97M(2) lies 83 kJ/mol outside the range of ωB97M-V, PBE0-D3(BJ) and r²SCAN-D4. Either side may be wrong, as where one determinant describes a species badly.", "ωB97M-V's barrier is 30 kJ/mol below CCSD(T)'s 196 (both electronic), so the main value is unsure.", "The barrier by ωB97M(2) lies 59 kJ/mol outside the range of ωB97M-V, PBE0-D3(BJ) and r²SCAN-D4. Either side may be wrong, as where one determinant describes a species badly.", "CCSD(T) is unsure for MnF(CO)3, whose T1 diagnostic is 0.045."]}, "run_times": ["search over shapes, conformers and spins, with the learned potential OrbMol-v2, 4 runs (2 to 20 atoms): 10 to 165 s each on 4 vCPUs (AMD EPYC).", "PBE0-D3(BJ) relaxations and vibrations, in the DFT code (20 atoms): 1,355 s on 8 vCPUs (AMD EPYC).", "single points in four functionals, with PBE0's charges and bond orders, in the DFT code (20 atoms): 309 s on 8 vCPUs (AMD EPYC).", "PBE0-D3(BJ) relaxations and vibrations, in the DFT code, 3 runs (2 to 14 atoms): 4 to 5,309 s each on 4 vCPUs (AMD EPYC).", "single points in four functionals, with PBE0's charges and bond orders, in the DFT code, 3 runs (2 to 14 atoms): 9 to 407 s each on 4 vCPUs (AMD EPYC).", "CCSD(T) in a triple-zeta basis, and MP2 in a quadruple-zeta one, in the DFT code, 2 runs (20 to 22 atoms): 38 to 57 s each on one H200.", "CCSD(T) in a triple-zeta basis, and MP2 in a quadruple-zeta one, in the DFT code (2 atoms): 3 s on 4 vCPUs (AMD EPYC).", "CCSD(T) in a triple-zeta basis, and MP2 in a quadruple-zeta one, in the DFT code, 2 runs (8 to 14 atoms): 27 to 146 s each on 16 vCPUs (AMD EPYC).", "search for the saddle point, with the learned potential OrbMol-v2 (22 atoms): 518 s on 4 vCPUs (AMD EPYC).", "PBE0-D3(BJ) saddle search and vibrations, in the DFT code (22 atoms): 561 s on 16 vCPUs (AMD EPYC).", "single points in four functionals, with PBE0's charges and bond orders, in the DFT code (22 atoms): 667 s on 16 vCPUs (AMD EPYC)."]}